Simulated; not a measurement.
{"formula": "K2MgCl4", "space_group": "I4/mmm", "property": "electric field gradients and quadrupole couplings", "method": {"name": "r²SCAN+rVV10", "program": "our DFT code", "known_error": "In our tests on 74 crystals, 83 quadrupole couplings of various elements lay typically 10% from the measured ones, and within 25% four times in five, though small ones can be far off."}, "notes": ["The gradients are for atoms at rest. Vzz is the tensor's principal value of largest size. A coupling is the size of eQVzz/h, for the isotope's tabulated quadrupole moment Q (Stone, IAEA, INDC(NDS)-0833, 2021). A site's number counts its element's sites in the structure's order.", "The remaining notes are on the crystal's structure and ground state.", "The gap of a halide in r²SCAN+rVV10 is typically 25 to 35% too narrow, by our tests."], "caution": "The crystal's structure or ground state is in some doubt; see the notes after the results.", "structure": {"cell": {"a": 4.896, "c": 15.502}, "sites": [["K", "4e", 0, 0, 0.3583], ["Mg", "2a", 0, 0, 0], ["Cl", "4c", 0, 0.5, 0], ["Cl", "4e", 0, 0, 0.1612]], "relaxed_in": "r²SCAN+rVV10", "starting_structure": "a calculated one from the Materials Project"}, "values": {"sites": {"K": {"Vzz_1e21_V_per_m2": -0.75, "asymmetry": 0.0, "isotope": "39K", "quadrupole_coupling_size_MHz": 1.1, "highest_NQR_line_MHz": 0.55}, "Mg": {"Vzz_1e21_V_per_m2": -0.34, "asymmetry": 0.0, "isotope": "25Mg", "quadrupole_coupling_size_MHz": 1.64, "highest_NQR_line_MHz": 0.492}, "Cl1": {"Vzz_1e21_V_per_m2": 6.94, "asymmetry": 0.2, "Vzz_axis": "at right angles to c (towards a neighbouring Mg)", "isotope": "35Cl", "quadrupole_coupling_size_MHz": 13.7, "highest_NQR_line_MHz": 6.91}, "Cl2": {"Vzz_1e21_V_per_m2": 3.92, "asymmetry": 0.0, "Vzz_axis": "along c (towards a neighbouring Mg)", "isotope": "35Cl", "quadrupole_coupling_size_MHz": 7.75, "highest_NQR_line_MHz": 3.88}}}, "ground_state": {"method": "r²SCAN+rVV10", "program": "our DFT code", "energy_above_hull_meV_per_atom": 14, "magnetic_order": "none"}, "notes_on_the_results": {"notes": ["By Löwdin's projections, Cl1's p orbital along the axis of Vzz holds 1.88 electrons, and the two across it 1.96 each on average; Cl2's p orbital along the axis of Vzz holds 1.89 electrons, and the two across it 1.95 each on average. These counts move charge from anions to cations, so they compare only between sites with like neighbours, and to about 0.03 electron. In our tests an imbalance of under 0.2 electron followed the gradient poorly.", "The remaining notes are on the crystal's structure and ground state.", "Only estimates put some other structures of this formula higher, so one may still be lower. They rest partly on a stored DFT result in ABINIT's r²SCAN, shifted by a fit to the scale of our DFT code's r²SCAN+rVV10, and partly on a structure that a learned potential relaxed, and DFT didn't."]}, "run_times": {"this_property": ["Our DFT code, r²SCAN+rVV10 single point with electric field gradients (7 atoms, 243 k-points): 8 s on 4 vCPUs (AMD EPYC).", "Our DFT code, r²SCAN+rVV10 single point (7 atoms, 243 k-points): 9 s on 4 vCPUs (AMD EPYC).", "Together these used 68 vCPU-seconds."]}}